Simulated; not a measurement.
{"material": "amorphous Hf₀.₅Mg₀.₅O₁.₂₉N₀.₁₄ on 3C-SiC", "family": "amorphous insulators on silicon, germanium and other cubic channels", "design": {"channel": "3C-SiC", "host": "Mg", "guest": "Hf", "share": 0.5, "nitrogen": 0.1}, "what": "one periodic stack of amorphous Hf₀.₅Mg₀.₅O₁.₂₉N₀.₁₄ and 3C-SiC(001), with two interfaces", "formula": "Hf19Mg19C60N8O65Si70", "method": "A stack is periodic, with two abrupt interfaces on 3C-SiC(001), and has no native oxide, interlayer, hydrogen or fixed charge. Both of the channel's faces end in Si. The insulator has just enough extra anions to take the electrons of the faces' cut bonds. The insulator was melted and quenched between the faces by the learned potential PET-MAD, with every mass set to 25 u, under restraints that keep the channel whole, its back bonds free of anions, the anions apart and the film unpolarised. Then r²SCAN relaxed it for up to about eight steps at one k-point, with the channel's inner planes held, and lined up the two sides by the potentials at their atoms. The insulator's edges are medians over 6 cells of the glass alone, which PET-MAD quenched and r²SCAN relaxed. They are from PBE0 with 1/ε∞ of exact exchange, in one snapshot of PET-MAD's zero-point and 300 K vibrations. The channel's edges are HSE06's at r²SCAN's lattice, with the valence edge raised as spin–orbit coupling raises r²SCAN's. The code is our DFT code, but for the channel's lattice and spin–orbit shift and the glass's ε∞, which are VASP's.", "check_against_measurements": {"summary": "This method failed its check, against internal photoemission from one group on 12 channels and photoemission from seven groups on silicon. Between channels, a change in the insulator's conduction edge over the channel's valence edge was 0.68 eV off (root mean square), where 0.5 was allowed and predicting no change gives 0.70. A change of insulator was 0.69 eV off for electrons, against 0.64, and 0.87 for holes, against 0.92. Without silica, both were about twice as far off as predicting no change. Against internal photoemission, the conduction edges of insulators other than silica lay 0.5 eV too low on silicon, on average, and 0.5 eV too high on germanium. Barriers for holes were 0.7 eV too high on average, and Al₂O₃'s and HfO₂'s on silicon 0.9 to 2.3 eV too high. Nine of the alloy channels weren't compared, SiGe among them. The channel's gap, which the barrier for electrons subtracts, is unchecked, as are the density, the permittivity and the bonds.", "properties": {}}, "caveats": ["The potential feels no long-range field, and it sets where the ions near the interface end up, and so the interface's dipole. Melting eight pairs again in r²SCAN moved their mean barriers by up to 0.7 eV, and the standard errors leave that out.", "A stack has a gap if r²SCAN gives it over 0.3 eV at its one k-point. The others are averaged in, and the mean is unsound if they are the majority.", "By our own rule, a cell is partly crystallised if its cations' strongest Bragg peak is over half a perfect crystal's. Glassy ones have 0.15 to 0.4 of it, and some lie between.", "The hybrid's gaps of these glasses can miss those of real films by about 2 eV either way. Silica's is 9.9 eV against a measured 8.9 (Afanas'ev and Stesmans, 2000)."], "this_stack": {"electron_barrier_ev": 2.274, "hole_barrier_ev": 0.794, "r2scan_gap_at_one_k_point_ev": 2.299}, "mean_of_all_stacks": {"electron_barrier_ev": 2.402, "hole_barrier_ev": 0.667, "percent_with_a_gap": 100.0}, "partly_crystallised": false, "strongest_bragg_peak_of_the_cations": 0.284, "mean_atom_of_the_channel_faces": {"bonds_to_insulator_anions": 2.05, "bonds_to_insulator_cations": 0.05, "bonds_along_the_face": 0.0, "share_with_under_four_bonds": 0.0}, "largest_force_left_ev_angstrom": 0.667, "quench_ps": 14.1, "structure_from_learned_potential": {"lattice_angstrom": [[8.708, 4.354, 0.0], [-4.354, 8.708, 0.0], [0.0, 0.0, 29.357]], "sites_fractional": [["Si", 0.0152, 0.9981, 0.4401], ["Si", 0.2842, 0.0866, 0.4409], ["Si", 0.1981, 0.3955, 0.4383], ["Si", 0.4728, 0.4994, 0.4451], ["Si", 0.3949, 0.797, 0.4375], ["Si", 0.6976, 0.9175, 0.4542], ["Si", 0.5633, 0.2038, 0.4482], ["Si", 0.9189, 0.3024, 0.4511], ["Si", 0.8288, 0.6216, 0.4499], ["Si", 0.1179, 0.7052, 0.4376], ["C", 0.2477, 0.244, 0.4053], ["C", 0.3485, 0.9466, 0.4035], ["C", 0.4452, 0.6447, 0.4055], ["C", 0.5411, 0.3538, 0.4095], ["C", 0.6479, 0.0591, 0.4128], ["C", 0.7511, 0.7574, 0.4128], ["C", 0.8505, 0.4544, 0.4143], ["C", 0.9523, 0.1544, 0.409], ["C", 0.0557, 0.8491, 0.4031], ["C", 0.1538, 0.5493, 0.4045], ["Si", 0.0971, 0.1995, 0.3693], ["Si", 0.2014, 0.9, 0.3672], ["Si", 0.3004, 0.5988, 0.3675], ["Si", 0.398, 0.2989, 0.3695], ["Si", 0.5028, 0.0014, 0.3708], ["Si", 0.6035, 0.6998, 0.3721], ["Si", 0.6991, 0.4017, 0.3735], ["Si", 0.7989, 0.1034, 0.3728], ["Si", 0.8982, 0.8013, 0.3707], ["Si", 0.997, 0.5001, 0.3707], ["C", 0.15, 0.05, 0.3337], ["C", 0.45, 0.15, 0.3337], ["C", 0.35, 0.45, 0.3337], ["C", 0.65, 0.55, 0.3337], ["C", 0.55, 0.85, 0.3337], ["C", 0.85, 0.95, 0.3337], ["C", 0.75, 0.25, 0.3337], ["C", 0.05, 0.35, 0.3337], ["C", 0.95, 0.65, 0.3337], ["C", 0.25, 0.75, 0.3337], ["Si", 0.0, 0.0, 0.2966], ["Si", 0.3, 0.1, 0.2966], ["Si", 0.2, 0.4, 0.2966], ["Si", 0.5, 0.5, 0.2966], ["Si", 0.4, 0.8, 0.2966], ["Si", 0.7, 0.9, 0.2966], ["Si", 0.6, 0.2, 0.2966], ["Si", 0.9, 0.3, 0.2966], ["Si", 0.8, 0.6, 0.2966], ["Si", 0.1, 0.7, 0.2966], ["C", 0.25, 0.25, 0.2596], ["C", 0.35, 0.95, 0.2596], ["C", 0.45, 0.65, 0.2596], ["C", 0.55, 0.35, 0.2596], ["C", 0.65, 0.05, 0.2596], ["C", 0.75, 0.75, 0.2596], ["C", 0.85, 0.45, 0.2596], ["C", 0.95, 0.15, 0.2596], ["C", 0.05, 0.85, 0.2596], ["C", 0.15, 0.55, 0.2596], ["Si", 0.1, 0.2, 0.2225], ["Si", 0.2, 0.9, 0.2225], ["Si", 0.3, 0.6, 0.2225], ["Si", 0.4, 0.3, 0.2225], ["Si", 0.5, 1.0, 0.2225], ["Si", 0.6, 0.7, 0.2225], ["Si", 0.7, 0.4, 0.2225], ["Si", 0.8, 0.1, 0.2225], ["Si", 0.9, 0.8, 0.2225], ["Si", 1.0, 0.5, 0.2225], ["C", 0.15, 0.05, 0.1854], ["C", 0.45, 0.15, 0.1854], ["C", 0.35, 0.45, 0.1854], ["C", 0.65, 0.55, 0.1854], ["C", 0.55, 0.85, 0.1854], ["C", 0.85, 0.95, 0.1854], ["C", 0.75, 0.25, 0.1854], ["C", 0.05, 0.35, 0.1854], ["C", 0.95, 0.65, 0.1854], ["C", 0.25, 0.75, 0.1854], ["Si", 0.0, 0.0, 0.1483], ["Si", 0.3, 0.1, 0.1483], ["Si", 0.2, 0.4, 0.1483], ["Si", 0.5, 0.5, 0.1483], ["Si", 0.4, 0.8, 0.1483], ["Si", 0.7, 0.9, 0.1483], ["Si", 0.6, 0.2, 0.1483], ["Si", 0.9, 0.3, 0.1483], ["Si", 0.8, 0.6, 0.1483], ["Si", 0.1, 0.7, 0.1483], ["C", 0.25, 0.25, 0.1112], ["C", 0.35, 0.95, 0.1112], ["C", 0.45, 0.65, 0.1112], ["C", 0.55, 0.35, 0.1112], ["C", 0.65, 0.05, 0.1112], ["C", 0.75, 0.75, 0.1112], ["C", 0.85, 0.45, 0.1112], ["C", 0.95, 0.15, 0.1112], ["C", 0.05, 0.85, 0.1112], ["C", 0.15, 0.55, 0.1112], ["Si", 0.1016, 0.1991, 0.0744], ["Si", 0.2029, 0.9016, 0.0724], ["Si", 0.2988, 0.6031, 0.0752], ["Si", 0.3976, 0.2985, 0.0757], ["Si", 0.4952, 0.9992, 0.0728], ["Si", 0.6027, 0.7004, 0.0727], ["Si", 0.7029, 0.3981, 0.0749], ["Si", 0.8007, 0.0974, 0.075], ["Si", 0.8959, 0.7976, 0.0717], ["Si", 0.9953, 0.5022, 0.0736], ["C", 0.1537, 0.053, 0.0338], ["C", 0.4437, 0.1538, 0.0359], ["C", 0.3443, 0.4483, 0.0402], ["C", 0.6541, 0.5454, 0.0362], ["C", 0.5464, 0.8498, 0.0332], ["C", 0.8483, 0.9518, 0.036], ["C", 0.751, 0.2464, 0.0386], ["C", 0.0484, 0.3503, 0.0388], ["C", 0.9409, 0.6453, 0.0313], ["C", 0.2517, 0.7493, 0.035], ["Si", 0.0016, 0.9928, 0.9983], ["Si", 0.2925, 0.1313, 0.9958], ["Si", 0.1909, 0.418, 0.004], ["Si", 0.4996, 0.4829, 0.0072], ["Si", 0.4055, 0.7735, 0.9951], ["Si", 0.693, 0.9246, 0.9987], ["Si", 0.5982, 0.2059, 0.0024], ["Si", 0.9053, 0.2819, 0.003], ["Si", 0.7924, 0.5614, 0.9893], ["Si", 0.0951, 0.7083, 0.999], ["O", 0.9999, 0.5273, 0.8069], ["Hf", 0.5678, 0.4347, 0.9092], ["O", 0.3559, 0.4069, 0.9022], ["O", 0.5882, 0.2715, 0.4982], ["Mg", 0.4623, 0.2374, 0.704], ["Mg", 0.3865, 0.9587, 0.8945], ["O", 0.0706, 0.3601, 0.4712], ["O", 0.2237, 0.2822, 0.9721], ["Mg", 0.1977, 0.9012, 0.531], ["O", 0.6389, 0.2957, 0.8693], ["O", 0.6852, 0.6992, 0.8241], ["N", 0.1294, 0.2496, 0.8342], ["Mg", 0.2094, 0.8143, 0.6269], ["O", 0.3293, 0.4351, 0.4705], ["Hf", 0.662, 0.8012, 0.7131], ["O", 0.1788, 0.9836, 0.8755], ["O", 0.7784, 0.1523, 0.6864], ["Hf", 0.9363, 0.3496, 0.7853], ["Hf", 0.8455, 0.8202, 0.8052], ["O", 0.0614, 0.8118, 0.7982], ["O", 0.1388, 0.7312, 0.5624], ["O", 0.8436, 0.4237, 0.726], ["O", 0.6951, 0.9362, 0.7666], ["Hf", 0.6137, 0.1356, 0.828], ["O", 0.4496, 0.6127, 0.9753], ["O", 0.5436, 0.7497, 0.585], ["Mg", 0.4938, 0.9284, 0.6186], ["O", 0.5091, 0.6221, 0.8808], ["N", 0.154, 0.0279, 0.4736], ["O", 0.1871, 0.3721, 0.5712], ["N", 0.5398, 0.6397, 0.7377], ["Mg", 0.5499, 0.1037, 0.537], ["O", 0.7732, 0.233, 0.7941], ["Hf", 0.2516, 0.2327, 0.8954], ["O", 0.7241, 0.8272, 0.957], ["O", 0.9453, 0.5277, 0.5698], ["Mg", 0.2426, 0.4881, 0.6967], ["O", 0.497, 0.8739, 0.6819], ["O", 0.506, 0.2058, 0.7728], ["O", 0.6424, 0.0693, 0.9738], ["Hf", 0.4941, 0.6345, 0.8043], ["O", 0.2555, 0.7519, 0.4684], ["Hf", 0.3151, 0.2753, 0.7933], ["O", 0.1776, 0.6768, 0.8767], ["Mg", 0.8403, 0.7351, 0.6261], ["O", 0.184, 0.6438, 0.7348], ["Mg", 0.83, 0.0814, 0.7474], ["Mg", 0.6257, 0.2821, 0.6157], ["Hf", 0.923, 0.309, 0.6747], ["O", 0.3755, 0.8205, 0.9432], ["O", 0.7176, 0.5806, 0.9373], ["O", 0.0203, 0.2343, 0.7361], ["Mg", 0.6918, 0.4307, 0.5218], ["O", 0.9537, 0.1435, 0.9731], ["O", 0.0442, 0.1281, 0.65], ["Hf", 0.0355, 0.778, 0.7152], ["O", 0.25, 0.0737, 0.7706], ["N", 0.0504, 0.8499, 0.9679], ["Mg", 0.9464, 0.7066, 0.5379], ["O", 0.3501, 0.7684, 0.7968], ["O", 0.3265, 0.1434, 0.6603], ["O", 0.8648, 0.4144, 0.9721], ["O", 0.424, 0.1221, 0.4691], ["O", 0.871, 0.796, 0.875], ["Hf", 0.1722, 0.6369, 0.8113], ["Hf", 0.1686, 0.0939, 0.7071], ["O", 0.2967, 0.957, 0.5877], ["Mg", 0.321, 0.6188, 0.9167], ["O", 0.6963, 0.6335, 0.659], ["O", 0.8024, 0.8867, 0.6674], ["O", 0.6759, 0.972, 0.5081], ["O", 0.5605, 0.4446, 0.576], ["O", 0.6341, 0.074, 0.6005], ["Hf", 0.2327, 0.1569, 0.5989], ["O", 0.5281, 0.8313, 0.4682], ["Hf", 0.8325, 0.0496, 0.6278], ["O", 0.9889, 0.6648, 0.4704], ["Hf", 0.6764, 0.7675, 0.8939], ["N", 0.8486, 0.2712, 0.5024], ["O", 0.8803, 0.9431, 0.4682], ["Hf", 0.5185, 0.5832, 0.6255], ["N", 0.5502, 0.3494, 0.9729], ["Mg", 0.8673, 0.0345, 0.5279], ["O", 0.5849, 0.9488, 0.8683], ["O", 0.5521, 0.3838, 0.6686], ["Hf", 0.9705, 0.3169, 0.5566], ["Hf", 0.0991, 0.0329, 0.8166], ["O", 0.0845, 0.4272, 0.6581], ["O", 0.7709, 0.6287, 0.5027], ["Mg", 0.6666, 0.4971, 0.7104], ["Mg", 0.0591, 0.8255, 0.9], ["O", 0.8729, 0.8811, 0.5763], ["O", 0.3981, 0.1635, 0.8538], ["N", 0.8393, 0.2757, 0.6081], ["O", 0.1573, 0.5591, 0.9722], ["O", 0.2112, 0.8904, 0.69], ["O", 0.8957, 0.0197, 0.8191], ["N", 0.3136, 0.6096, 0.6386], ["O", 0.0026, 0.9769, 0.733], ["O", 0.031, 0.7107, 0.6487], ["Mg", 0.5953, 0.7275, 0.5225], ["Mg", 0.3569, 0.7741, 0.7228], ["O", 0.8528, 0.7219, 0.7418], ["O", 0.3319, 0.088, 0.9437], ["O", 0.538, 0.5463, 0.4924], ["O", 0.3991, 0.2028, 0.5647], ["Mg", 0.3954, 0.3818, 0.5371], ["Hf", 0.1338, 0.554, 0.6053], ["O", 0.3392, 0.4848, 0.8058], ["O", 0.0521, 0.1187, 0.5595], ["O", 0.2846, 0.3137, 0.7269]]}, "structure_after_r2scan": {"lattice_angstrom": [[8.708, 4.354, 0.0], [-4.354, 8.708, 0.0], [0.0, 0.0, 29.357]], "sites_fractional": [["Si", 0.0113, 0.9985, 0.4422], ["Si", 0.2812, 0.0858, 0.4436], ["Si", 0.2003, 0.3969, 0.4385], ["Si", 0.4746, 0.4988, 0.445], ["Si", 0.3937, 0.7942, 0.4381], ["Si", 0.693, 0.9148, 0.4542], ["Si", 0.5634, 0.2016, 0.4486], ["Si", 0.9228, 0.3022, 0.4532], ["Si", 0.8312, 0.622, 0.45], ["Si", 0.1199, 0.7049, 0.437], ["C", 0.2475, 0.2435, 0.4061], ["C", 0.3474, 0.9474, 0.405], ["C", 0.4466, 0.6437, 0.4051], ["C", 0.5418, 0.3522, 0.4098], ["C", 0.6448, 0.0576, 0.413], ["C", 0.7519, 0.7568, 0.4128], ["C", 0.8515, 0.4534, 0.4152], ["C", 0.9514, 0.155, 0.4099], ["C", 0.0544, 0.8507, 0.404], ["C", 0.1541, 0.5484, 0.404], ["Si", 0.0969, 0.1995, 0.3702], ["Si", 0.2009, 0.9006, 0.3681], ["Si", 0.3011, 0.5985, 0.3676], ["Si", 0.3977, 0.2984, 0.37], ["Si", 0.5007, 0.0011, 0.3715], ["Si", 0.6039, 0.6994, 0.3723], ["Si", 0.6998, 0.4009, 0.3739], ["Si", 0.7982, 0.1032, 0.3735], ["Si", 0.8988, 0.8017, 0.3711], ["Si", 0.9975, 0.4995, 0.371], ["C", 0.15, 0.05, 0.3337], ["C", 0.45, 0.15, 0.3337], ["C", 0.35, 0.45, 0.3337], ["C", 0.65, 0.55, 0.3337], ["C", 0.55, 0.85, 0.3337], ["C", 0.85, 0.95, 0.3337], ["C", 0.75, 0.25, 0.3337], ["C", 0.05, 0.35, 0.3337], ["C", 0.95, 0.65, 0.3337], ["C", 0.25, 0.75, 0.3337], ["Si", 0.0, 0.0, 0.2966], ["Si", 0.3, 0.1, 0.2966], ["Si", 0.2, 0.4, 0.2966], ["Si", 0.5, 0.5, 0.2966], ["Si", 0.4, 0.8, 0.2966], ["Si", 0.7, 0.9, 0.2966], ["Si", 0.6, 0.2, 0.2966], ["Si", 0.9, 0.3, 0.2966], ["Si", 0.8, 0.6, 0.2966], ["Si", 0.1, 0.7, 0.2966], ["C", 0.25, 0.25, 0.2596], ["C", 0.35, 0.95, 0.2596], ["C", 0.45, 0.65, 0.2596], ["C", 0.55, 0.35, 0.2596], ["C", 0.65, 0.05, 0.2596], ["C", 0.75, 0.75, 0.2596], ["C", 0.85, 0.45, 0.2596], ["C", 0.95, 0.15, 0.2596], ["C", 0.05, 0.85, 0.2596], ["C", 0.15, 0.55, 0.2596], ["Si", 0.1, 0.2, 0.2225], ["Si", 0.2, 0.9, 0.2225], ["Si", 0.3, 0.6, 0.2225], ["Si", 0.4, 0.3, 0.2225], ["Si", 0.5, 1.0, 0.2225], ["Si", 0.6, 0.7, 0.2225], ["Si", 0.7, 0.4, 0.2225], ["Si", 0.8, 0.1, 0.2225], ["Si", 0.9, 0.8, 0.2225], ["Si", 1.0, 0.5, 0.2225], ["C", 0.15, 0.05, 0.1854], ["C", 0.45, 0.15, 0.1854], ["C", 0.35, 0.45, 0.1854], ["C", 0.65, 0.55, 0.1854], ["C", 0.55, 0.85, 0.1854], ["C", 0.85, 0.95, 0.1854], ["C", 0.75, 0.25, 0.1854], ["C", 0.05, 0.35, 0.1854], ["C", 0.95, 0.65, 0.1854], ["C", 0.25, 0.75, 0.1854], ["Si", 0.0, 0.0, 0.1483], ["Si", 0.3, 0.1, 0.1483], ["Si", 0.2, 0.4, 0.1483], ["Si", 0.5, 0.5, 0.1483], ["Si", 0.4, 0.8, 0.1483], ["Si", 0.7, 0.9, 0.1483], ["Si", 0.6, 0.2, 0.1483], ["Si", 0.9, 0.3, 0.1483], ["Si", 0.8, 0.6, 0.1483], ["Si", 0.1, 0.7, 0.1483], ["C", 0.25, 0.25, 0.1112], ["C", 0.35, 0.95, 0.1112], ["C", 0.45, 0.65, 0.1112], ["C", 0.55, 0.35, 0.1112], ["C", 0.65, 0.05, 0.1112], ["C", 0.75, 0.75, 0.1112], ["C", 0.85, 0.45, 0.1112], ["C", 0.95, 0.15, 0.1112], ["C", 0.05, 0.85, 0.1112], ["C", 0.15, 0.55, 0.1112], ["Si", 0.1027, 0.199, 0.0744], ["Si", 0.2038, 0.9015, 0.0723], ["Si", 0.2998, 0.6029, 0.0749], ["Si", 0.3979, 0.2994, 0.0758], ["Si", 0.4964, 0.9998, 0.0729], ["Si", 0.603, 0.7003, 0.0728], ["Si", 0.7031, 0.3984, 0.075], ["Si", 0.801, 0.0976, 0.0751], ["Si", 0.8967, 0.7979, 0.072], ["Si", 0.9962, 0.5015, 0.0737], ["C", 0.1562, 0.0537, 0.0341], ["C", 0.4456, 0.1552, 0.0369], ["C", 0.346, 0.4485, 0.0402], ["C", 0.6555, 0.5463, 0.0371], ["C", 0.5488, 0.8504, 0.0338], ["C", 0.8499, 0.952, 0.0368], ["C", 0.7525, 0.2468, 0.0395], ["C", 0.0504, 0.3499, 0.0393], ["C", 0.9424, 0.6458, 0.0323], ["C", 0.2541, 0.7496, 0.0354], ["Si", 0.0032, 0.9933, 0.9991], ["Si", 0.2967, 0.1323, 0.9966], ["Si", 0.1922, 0.4173, 0.0041], ["Si", 0.502, 0.4838, 0.0072], ["Si", 0.4084, 0.7764, 0.9957], ["Si", 0.6962, 0.9247, 0.9994], ["Si", 0.6002, 0.2073, 0.0031], ["Si", 0.9068, 0.282, 0.004], ["Si", 0.798, 0.5628, 0.9915], ["Si", 0.0974, 0.7076, 0.9997], ["O", 0.0328, 0.5348, 0.8082], ["Hf", 0.5855, 0.437, 0.91], ["O", 0.3742, 0.4122, 0.9029], ["O", 0.6032, 0.2624, 0.498], ["Mg", 0.498, 0.251, 0.7059], ["Mg", 0.4166, 0.9674, 0.8964], ["O", 0.0743, 0.3652, 0.4725], ["O", 0.2269, 0.2821, 0.9721], ["Mg", 0.1472, 0.9554, 0.5467], ["O", 0.6657, 0.2995, 0.872], ["O", 0.7182, 0.702, 0.8238], ["N", 0.1562, 0.2554, 0.8341], ["Mg", 0.2927, 0.8302, 0.6263], ["O", 0.3316, 0.4363, 0.4704], ["Hf", 0.6975, 0.8077, 0.7111], ["O", 0.2044, 0.9936, 0.8769], ["O", 0.8299, 0.1526, 0.6864], ["Hf", 0.9765, 0.3511, 0.7893], ["Hf", 0.8786, 0.8232, 0.8039], ["O", 0.0961, 0.8164, 0.7977], ["O", 0.1742, 0.7502, 0.5662], ["O", 0.8804, 0.4279, 0.7294], ["O", 0.73, 0.9413, 0.7654], ["Hf", 0.6462, 0.1416, 0.8295], ["O", 0.4532, 0.6155, 0.9761], ["O", 0.5918, 0.7537, 0.5871], ["Mg", 0.5998, 0.9286, 0.6208], ["O", 0.536, 0.6261, 0.8806], ["N", 0.1479, 0.0327, 0.4759], ["O", 0.2205, 0.3979, 0.5704], ["N", 0.5736, 0.6463, 0.7371], ["Mg", 0.5343, 0.0992, 0.5372], ["O", 0.8091, 0.2374, 0.7976], ["Hf", 0.2725, 0.2348, 0.8959], ["O", 0.7344, 0.832, 0.9573], ["O", 0.9727, 0.5507, 0.5726], ["Mg", 0.283, 0.4961, 0.6966], ["O", 0.5259, 0.8734, 0.6798], ["O", 0.5417, 0.2159, 0.7753], ["O", 0.6437, 0.0694, 0.9753], ["Hf", 0.5269, 0.64, 0.8039], ["O", 0.2564, 0.7447, 0.467], ["Hf", 0.3488, 0.2821, 0.795], ["O", 0.2032, 0.6854, 0.8772], ["Mg", 0.8729, 0.7356, 0.6236], ["O", 0.224, 0.6462, 0.7365], ["Mg", 0.8685, 0.0892, 0.7489], ["Mg", 0.6508, 0.2888, 0.6108], ["Hf", 0.9632, 0.3223, 0.6775], ["O", 0.3831, 0.8261, 0.9441], ["O", 0.7298, 0.5863, 0.9394], ["O", 0.0581, 0.2382, 0.7388], ["Mg", 0.7061, 0.4274, 0.519], ["O", 0.9541, 0.1435, 0.9747], ["O", 0.0875, 0.1423, 0.6523], ["Hf", 0.08, 0.7812, 0.7157], ["O", 0.2874, 0.0804, 0.7723], ["N", 0.0546, 0.8507, 0.9696], ["Mg", 0.9809, 0.7186, 0.5361], ["O", 0.3854, 0.7753, 0.7981], ["O", 0.3643, 0.1541, 0.6649], ["O", 0.8677, 0.4153, 0.9739], ["O", 0.421, 0.1266, 0.4721], ["O", 0.9005, 0.8012, 0.875], ["Hf", 0.206, 0.6416, 0.8123], ["Hf", 0.2058, 0.0969, 0.7089], ["O", 0.3184, 0.9921, 0.5848], ["Mg", 0.3481, 0.6258, 0.915], ["O", 0.7377, 0.6376, 0.6615], ["O", 0.7934, 0.9009, 0.6533], ["O", 0.6635, 0.9636, 0.5088], ["O", 0.5972, 0.4629, 0.5758], ["O", 0.6919, 0.0885, 0.5904], ["Hf", 0.2716, 0.1844, 0.6042], ["O", 0.5302, 0.8218, 0.4676], ["Hf", 0.8879, 0.0716, 0.6255], ["O", 0.9917, 0.6659, 0.4702], ["Hf", 0.7069, 0.7702, 0.8933], ["N", 0.8628, 0.2732, 0.5066], ["O", 0.872, 0.9501, 0.4696], ["Hf", 0.5584, 0.5875, 0.6282], ["N", 0.5564, 0.3514, 0.9737], ["Mg", 0.8321, 0.055, 0.5281], ["O", 0.615, 0.9524, 0.8694], ["O", 0.5903, 0.3905, 0.6684], ["Hf", 0.9995, 0.337, 0.557], ["Hf", 0.1329, 0.0345, 0.8164], ["O", 0.1255, 0.4362, 0.6588], ["O", 0.7759, 0.6241, 0.5027], ["Mg", 0.7059, 0.5029, 0.7119], ["Mg", 0.0863, 0.8334, 0.9014], ["O", 0.9351, 0.9089, 0.5689], ["O", 0.4265, 0.1675, 0.8565], ["N", 0.8767, 0.2927, 0.6111], ["O", 0.1557, 0.5584, 0.974], ["O", 0.2504, 0.8948, 0.6907], ["O", 0.9307, 0.0209, 0.8184], ["N", 0.3526, 0.6211, 0.64], ["O", 0.0373, 0.9804, 0.732], ["O", 0.0552, 0.7202, 0.6514], ["Mg", 0.6022, 0.7207, 0.5226], ["Mg", 0.3953, 0.7768, 0.7228], ["O", 0.8878, 0.7357, 0.7387], ["O", 0.3477, 0.0914, 0.9457], ["O", 0.5394, 0.5392, 0.4935], ["O", 0.4487, 0.2379, 0.5757], ["Mg", 0.4173, 0.4042, 0.5389], ["Hf", 0.1671, 0.5774, 0.6064], ["O", 0.3735, 0.4913, 0.8086], ["O", 0.0894, 0.1503, 0.5656], ["O", 0.3225, 0.328, 0.73]]}, "definitions": "The barrier for holes is the channel's valence edge less the insulator's, and that for electrons is the insulator's conduction edge less the channel's. By our own rule, the glass's valence edge passes over one filled level for every 20 anions, which in oxides usually puts it 0.2 to 0.7 eV under the highest, and with nitrogen can put it further. Its conduction edge passes over up to as many empty levels that are spread over fewer than ten atoms.", "run_times": ["r²SCAN and HSE06 on the channel's crystal in our DFT code (8 atoms): 9 s on 16 vCPUs (AMD EPYC).", "melt, quench and vibrations of the glass with PET-MAD, 6 runs (112 atoms): 1,973 to 2,738 s each on 4 vCPUs (AMD EPYC).", "r²SCAN relaxation of the glass in our DFT code, 6 runs (112 atoms): 167 to 360 s each on 16 vCPUs (AMD EPYC, Intel Xeon).", "levels of the glass in our DFT code, once with HSE06 and twice with dielectric-dependent PBE0, 6 runs (112 atoms): 385 to 897 s each on 16 vCPUs (AMD EPYC, Intel Xeon).", "melt and quench of the insulator on the channel with PET-MAD, 10 runs (241 atoms): 989 to 1,797 s each on 16 vCPUs (AMD EPYC, Intel Xeon).", "r²SCAN relaxation of the stack in our DFT code, 10 runs (241 atoms): 132 to 267 s each on 16 vCPUs (AMD EPYC, Intel Xeon)."]}